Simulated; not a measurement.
{"formula": "Mg2In2Ga15", "space_group": "R-3m", "property": "optical response and colour of a metal", "method": {"name": "r²SCAN", "program": "dft", "known_error": "In our tests on 21 metals, its reflectance near 633 nm missed the measured one by 4 percentage points in the median, but by 19 to 28 in copper, TiN and AuAl₂, and in an earlier test by 38 in VN."}, "notes": ["The spectrum is that of independent particles, without local fields or spin–orbit coupling. The free electrons' damping isn't calculated, but taken as 0.1 eV. The transitions between bands are smeared by 0.1 eV, and their lifetimes, which would smooth peaks and dips, are left out.", "A reflectance is a flat surface's at normal incidence, and the colour is that of its mirror reflection in daylight. They and ε are means over polarisations. The film is free-standing and has that mean ε, and the sunlight is AM1.5G. The sphere is far smaller than the wavelength, and a value for a range is a mean over photon energy.", "The lowest plasmon is taken as the first energy at which ε₁ rises through zero with an ε₂ under 2, or under 5 if that zero is sharp. The strongest peak of energy loss can lie far higher. Over 8 eV ε₁ often grazes zero, so the plasmon can be many eV wide, and another zero could have counted. Its energy hasn't been tested against measurement."], "caution": "The crystal's structure or ground state is in some doubt; see the notes after the results.", "values": {"unscreened_plasma_energy_of_free_electrons_eV": 5.84, "least_unscreened_plasma_energy_over_polarisations_eV": 5.58, "polarisation_of_plasmon_and_onset": "along c", "lowest_plasmon_eV": 13.04, "interband_onset_eV": null, "reflectance_percent": {"450 nm": 83, "550 nm": 82, "633 nm": 83, "650 nm": 83}, "permittivity_at_633_nm": {"ε1": -38, "ε2": 32}, "interband_ε2": {"0.5 eV": 221, "0.75 eV": 123, "1 eV": 90, "1.25 eV": 75, "1.5 eV": 55, "2 eV": 30, "3 eV": 10, "5 eV": 2.1}, "plasmonic_quality_−ε1/ε2_at_633_nm": 1.2, "colour_CIELAB": {"L*": 93, "a*": 0, "b*": 0, "C*": 0}, "sunlight_absorbed_by_an_opaque_piece_percent": 17, "daylight_through_a_10_nm_film_percent": 10, "width_of_hyperbolic_range_eV": 0.0, "absorption_of_a_small_sphere_in_water_um2_per_um3": {"400 to 700 nm": 5.1, "700 to 1350 nm": 1.5}, "mean_interband_ε2_from_800_to_2500_nm": 102}, "structure": {"cell": {"a": 9.28, "c": 15.177}, "sites": [["Mg", "6c", 0, 0, 0.1089], ["In", "6c", 0, 0, 0.391], ["Ga", "9d", 0.5, 0, 0.5], ["Ga", "18f", 0.2776, 0, 0], ["Ga", "18h", 0.1738, 0.8262, 0.4456]], "relaxed_in": "r²SCAN", "starting_structure": "a calculated one from the Alexandria database"}, "ground_state": {"method": "r²SCAN", "program": "dft", "energy_above_hull_meV_per_atom": 118, "magnetic_order": "none"}, "notes_on_the_results": {"notes": ["The free electrons' plasma energy is 5.84 eV (5.6 across c and 6.3 along c). The plasmon is given for light polarised along c, where the crystal conducts best. With the transitions between bands, the lowest plasmon lies at 13.04 eV, where that polarisation's ε₁ rises through zero and ε₂, with the free electrons' part, is 0.12.", "For light polarised along c, the ε₂ of the transitions between bands is already over 1 at 0.3 eV, the lowest energy that is looked at, so no onset is given. A clear window, in which it stays under 1 just above the plasmon, is looked for only where the plasmon lies under 5 eV.", "At 633 nm, depending on the polarisation, it reflects 82% across c and 85% along c, a contrast of 3 points.", "The absorption of a small sphere of it in water has no strong, clear peak between 0.5 and 5 eV, but rises to 51 μm² per μm³ by 5 eV. The sphere's plasmon needs ε₁ near −3.5 and a small ε₂.", "The remaining notes are on the crystal's structure and ground state.", "The crystal's relaxation moved far from the starting structure."]}, "run_times": {"this_property": ["r²SCAN single point with independent-particle optics (19 atoms, 175 k-points, 233 bands, k·p interpolation between the k-points): 3.4 min on 4 vCPUs (Intel Xeon)."]}}